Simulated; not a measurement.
{"film": "amorphous In–Ga–Zn oxide (In:Ga:Zn = 1:4:1)", "defect": "one H in an oxygen vacancy", "method": "Plane-wave PAW DFT in VASP 6.6.1, with the potentials In_d, Ga_d_GW, Zn, O and H, at 450 eV, in a periodic amorphous cell of about 72 metal atoms, made self-consistent at the one k-point (¼, ¼, ¼). Each run begins with a rough one in PBEsol, which in a charged cell gives a BRMIX warning, as it starts from neutral atoms. Every run is a single point at a structure that r²SCAN relaxed in our DFT code, in a cell that a learned potential had quenched. A defect's structure is a minimum from a search about one site. It needn't be the lowest there, nor its charge the stable one. The cell has one defect for about 100 O, and a uniform background cancels any charge. Its O are matched to the perfect film's by the least movement, which also names any vacant site, and a distance from the defect is from the nearest of that site and its H. r²SCAN and LAK are meta-GGAs, and HSE06 is a screened hybrid. A quadrupole coupling, as NMR sees it, is C_Q = eQV_zz/h, where V_zz is the largest principal value in size of the electric field gradient at the nucleus, with the atoms at rest and no spin. η is that tensor's asymmetry, from 0 to 1, and near 1 the sign of C_Q means little. Q is 2.85783 for ²H, −25.58 for ¹⁷O, 772 for ¹¹⁵In, 107 for ⁷¹Ga and 122 for ⁶⁷Zn, in mb (Pyykkö, Mol. Phys. 116, 1328, 2018), the last good to 8%. The cores are frozen, so their polarisation is left out. The atoms described are any H, any hydroxyl's O, the nearest metal to any H on metal and, where electrons are trapped, the nearby metal or pair of metals whose spheres gain most s electrons in r²SCAN. Beside an H, those must also match the metals that hold the electrons in our DFT code. If that leaves no O or no metal, the most changed one is added, which is that within 4 Å whose 1s level the defect moves most, up or down. In, Ga and Zn count as bonded to O within 2.65, 2.35 and 2.5 Å, and to H within 2.45, 2.2 and 2.25, and H to O within 1.3.", "film's_making": "The film is modelled by 8 cubic, periodic and stoichiometric cells of 174 atoms, with no surface and no hydrogen of their own. A learned potential cooled each from a melt, at 10 K/ps from 1,900 to 700 K, at no pressure. r²SCAN relaxed the cells to zero pressure, though a cube keeps a shear stress of about 1 GPa, and aged them: it put a vacancy (neutral, and +2) or a proton at each O, or a hydride beside each metal atom, relaxed, undid that and relaxed again, and kept any form that was over 0.04 eV lower with no O–O or metal–metal bond. A wider search can still find lower ones. A sputtered or ALD film isn't made so, and its structure may differ.", "known_errors": "Against PySCF's r²SCAN with all electrons in 11 small molecules, the gradients at In, Ga and Zn were on average 10 to 12% too small with the usual potentials, and 2 to 4% with semicore ones, which free the next s and p shells. With either they were about 4% too small at O, and 3% too large at H. In four cells of amorphous InGaZnO₄, semicore potentials raised In's by 10%, Ga's by 9% and Zn's by 4%. No value here is corrected for that. In five defects' cells with the usual potentials, a cutoff of 600 eV or four k-points moved an element's in r²SCAN by under 1% on average. No larger cell was tried, and no second code has repeated a film.", "lab_check": "Against seven measured couplings of Zn, Ga and O in crystalline oxides and hydroxides, r²SCAN's median miss was 20%, which misses our bar of 15%, LAK's 20% and HSE06's 18%. r²SCAN's were 20 to 26% too small at three Ga, 43% at the one Zn, and up to 17% too large at three O. With semicore potentials, which we tried afterwards, its median miss was 18%. We found none at In or H, or in a film.", "series": "Quadrupole couplings: single H atoms in oxygen vacancies in amorphous In–Ga–Zn oxide (In:Ga:Zn = 1:4:1)", "cell": {"name": "cell 5, site 133", "atoms_with_no_defect": "In12 Ga48 Zn12 O102", "side_Å": 12.86, "film's_density_g/cm³": 5.53}, "charge": "−1", "hydrogen_is": "H on metal", "metals_about_the_vacant_site_in_the_perfect_film": "Ga3Zn", "atoms_within_4_Å_of_the_defect_or_described_below,_by_their_numbers_in_this_cell,_xyz_in_Å": "the vacant site: -0.14 1.59 0.52; H 173: 0.00 0.00 0.00; Ga 59: 1.19 2.08 0.01; Zn 60: -0.72 0.52 -1.37; Zn 70: 0.53 -1.69 -0.12; Ga 55: 0.21 1.56 2.32; Ga 29: -2.37 2.40 0.49; O 159: -2.21 1.07 1.69; O 92: 0.08 -1.71 1.74; O 165: -0.78 -1.48 -1.83; O 122: -1.89 2.02 -1.27; O 171: 1.09 1.39 -1.87; O 124: -1.37 3.98 0.76; O 169: 2.73 0.90 0.00; Ga 20: 2.34 -0.06 -1.86; O 81: 1.60 3.89 -0.34; O 107: 2.21 -1.77 -1.06; O 163: 0.24 3.30 3.05; O 84: 1.68 0.45 2.87; O 104: -2.69 -2.05 0.38; Ga 35: -1.39 -2.75 1.59; O 111: -0.64 0.78 3.88; Ga 48: -2.66 -1.78 -1.48; Ga 51: 3.10 0.29 1.73; Ga 46: -0.50 4.82 2.22; Zn 66: 0.38 -0.97 3.53; Ga 14: -0.20 -1.13 -3.56; O 106: -0.73 0.65 -3.76; O 116: -0.52 -3.88 0.13; O 109: 1.59 -0.88 -3.51; Ga 12: -1.91 3.28 -2.65", "about_this_form": ["A wider search in r²SCAN has since found a lower form at this site and charge.", "In r²SCAN this form's highest filled level lies over the conduction edge or within 0.3 eV of it, so in a larger cell the band may take its electrons.", "Its H is bonded as at charge +1, and metals nearby trap the two further electrons. Except in Ga-rich films with no In, such forms nearly always lie over their site's form at +1 in HSE06, even with the Fermi level at the conduction edge."], "nuclei": [{"nucleus": "²H of atom 173", "is": "an H on metal", "neighbours_(and_how_many_O_each_metal_has)": "Zn at 1.64 Å (4 O), Zn at 1.78 Å (4 O); nearest O at 2.44 and 2.48 Å", "C_Q_MHz": {"r²SCAN": 0.047, "LAK": 0.048, "HSE06": 0.049}, "η": {"r²SCAN": 0.69, "LAK": 0.69, "HSE06": 0.69}}, {"nucleus": "¹⁷O of atom 165", "is": "the most changed O within 4 Å", "neighbours_(and_how_many_O_each_metal_has)": "Ga at 1.86 Å (4 O), Ga at 1.94 Å (5 O), Zn at 2.05 Å (4 O), Zn at 2.17 Å (4 O)", "from_the_defect_Å": 2.48, "in_the_perfect_film": "Ga at 1.93 Å (4 O), Zn at 1.94 Å (5 O), Ga at 2.01 Å (5 O), Zn at 2.15 Å (4 O)", "moved_from_there_Å": 0.36, "in_the_perfect_film_in_r²SCAN": {"C_Q_MHz": -2.01, "η": 0.32}, "C_Q_MHz": {"r²SCAN": -3.13, "LAK": -3.01, "HSE06": -3.25}, "η": {"r²SCAN": 0.45, "LAK": 0.43, "HSE06": 0.46}}, {"nucleus": "⁶⁷Zn of atom 60", "is": "the nearest metal to an H on metal", "neighbours": "O at 1.90, 2.05, 2.07 and 2.39 Å; H at 1.64 Å; nearest metal Ga at 2.79 Å", "from_the_defect_Å": 1.64, "in_the_perfect_film": "O at 1.89, 1.94, 2.04, 2.20 and 2.34 Å; nearest metal Ga at 2.76 Å", "moved_from_there_Å": 0.18, "in_the_perfect_film_in_r²SCAN": {"C_Q_MHz": -27.0, "η": 0.77}, "C_Q_MHz": {"r²SCAN": -21.5, "LAK": -22.1, "HSE06": -22.5}, "η": {"r²SCAN": 0.59, "LAK": 0.6, "HSE06": 0.58}}, {"nucleus": "⁷¹Ga of atom 55", "is": "a metal with a share of the trapped electrons", "neighbours": "O at 1.88, 1.92 and 1.94 Å; nearest metal Ga at 2.56 Å", "from_the_defect_Å": 1.84, "in_the_perfect_film": "O at 1.88, 1.90, 1.90, 1.90 and 2.16 Å; nearest metal Zn at 2.72 Å", "moved_from_there_Å": 0.42, "s_electrons_gained_in_r²SCAN": 0.11, "in_the_perfect_film_in_r²SCAN": {"C_Q_MHz": -16.3, "η": 0.82}, "C_Q_MHz": {"r²SCAN": 26.1, "LAK": 27.0, "HSE06": 27.0}, "η": {"r²SCAN": 0.54, "LAK": 0.61, "HSE06": 0.57}}, {"nucleus": "⁷¹Ga of atom 59", "is": "a metal with a share of the trapped electrons", "neighbours": "O at 1.89, 1.94 and 2.01 Å; nearest metal Ga at 2.56 Å", "from_the_defect_Å": 1.5, "in_the_perfect_film": "O at 1.80, 1.85, 1.86 and 1.89 Å; nearest metal Zn at 2.82 Å", "moved_from_there_Å": 0.41, "s_electrons_gained_in_r²SCAN": 0.1, "in_the_perfect_film_in_r²SCAN": {"C_Q_MHz": 19.5, "η": 0.93}, "C_Q_MHz": {"r²SCAN": 27.0, "LAK": 28.0, "HSE06": 27.9}, "η": {"r²SCAN": 0.57, "LAK": 0.63, "HSE06": 0.59}}], "other_atoms_within_4_Å": {"columns": "the atom (and its neighbours), its distance from the defect in Å, C_Q in MHz in the perfect film in r²SCAN, the same here in r²SCAN, LAK and HSE06, and η here in r²SCAN", "rows": ["Zn 70 (4 O and 1 H, was 4 O) 1.78 -29.7 -26.3 -26.4 -27.1 0.73", "Ga 29 (4 O, was 5 O) 2.37 -13.1 -17.5 -17.6 -18.3 0.89", "O 159 (Ga2, was Ga3) 2.44 -6.03 -6.62 -6.28 -6.89 0.56", "O 92 (GaZn2) 2.44 4.66 5.32 5.06 5.52 0.31", "O 122 (Ga2Zn) 2.54 4.96 5.69 5.37 5.83 0.65", "O 171 (InGa2Zn) 2.57 -1.73 3.02 2.89 3.12 0.58", "O 124 (InGa2) 2.69 3.24 3.76 3.50 3.94 0.87", "O 169 (InGa3) 2.87 3.85 2.91 2.79 2.97 0.76", "Ga 20 (5 O) 2.99 13.2 13.9 14.0 14.3 0.70", "O 81 (InGaZn) 3.01 5.26 5.24 4.84 5.44 0.45", "O 107 (Ga2Zn) 3.02 6.78 6.67 6.37 6.79 0.42", "O 163 (InGa2) 3.08 5.53 5.26 4.80 5.49 0.26", "O 84 (Ga2Zn) 3.19 4.79 4.07 3.77 4.24 0.56", "O 104 (Ga3) 3.40 5.06 4.97 4.69 5.13 0.51", "Ga 35 (5 O) 3.47 -13.7 -14.7 -14.8 -15.4 0.11", "O 111 (Ga2Zn) 3.50 -4.72 -4.99 -4.73 -5.21 0.79", "Ga 48 (5 O) 3.53 -13.7 12.7 12.8 13.2 0.50", "Ga 51 (4 O) 3.56 10.9 -10.0 -10.0 -10.5 0.79", "Ga 46 (5 O) 3.66 15.5 16.9 17.0 17.5 0.23", "Zn 66 (5 O) 3.68 17.6 18.4 18.9 18.8 0.45", "Ga 14 (4 O) 3.74 -12.8 -13.0 -13.0 -13.8 0.40", "O 106 (In2GaZn) 3.89 3.62 3.58 3.29 3.78 0.86", "O 116 (Ga3Zn) 3.92 -3.15 -3.41 -3.20 -3.53 0.77", "O 109 (Ga2Zn) 3.95 6.15 6.14 5.82 6.26 0.49", "Ga 12 (4 O) 4.00 17.6 18.8 18.7 19.1 0.60"]}, "run_times": ["r²SCAN ground state, with core levels and field gradients, in VASP, 2 runs (174 atoms): 490 to 882 s each on 16 vCPUs (Intel Xeon).", "LAK ground state, with core levels and field gradients, in VASP (174 atoms): 652 s on 16 vCPUs (Intel Xeon).", "HSE06 ground state, with core levels and field gradients, in VASP (174 atoms): 5,269 s on 16 vCPUs (AMD EPYC)."]}